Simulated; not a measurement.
{"formula": "Cr4OF11", "space_group": "P-1", "property": "orbital make-up of the electronic states", "method": {"name": "r²SCAN+U (U = 1 eV on Cr), with Löwdin's projections of the states", "program": "our DFT code", "known_error": "In our tests on eleven compounds of Cr to Ni, VASP's U, which acts on other orbitals than our DFT code's, gave the d states 1 to 9 points more of the valence edge, in one made the lowest empty state another band's, and moved the d states' centre up by up to 0.4 eV and the anion's p down by up to 0.6 in the five where those were compared, while another choice of orbitals often changes a share by 10 to 60% of itself."}, "notes": ["Our DFT code projects the states on free atoms' orbitals, made orthogonal by Löwdin's method, and our own script averages over energy, so counts and shares are approximate.", "A shell's centre is the mean energy of the middle 80% of its filled states, over all its element's atoms, and its marks are the means around their 10% and 90% points. Its count includes its share of the bonds, so a formally empty shell has one too.", "What a shell has below the lowest energy that is counted, as in the 2s bands of N, O and F, is left out, so its count can be short.", "Energies are from the valence-band top, and states are counted down to −12 eV. A shell may have gaps between its marks, so its centre is a mean and needn't be a level. Weight in a distant band can pull a mark far out, and the centre too.", "The U lowers the filled states of the shell that it acts on and raises the empty ones, so these figures depend on its size.", "The shares of the highest filled and the lowest empty state are means over any states that are degenerate with them. Those within 0.3 eV can differ, since a flatter band nearby can outweigh that state.", "The rest of the states lies in shells that aren't named, such as most elements' outer s, or in no orbital, as between the atoms. Most metals' empty p shells aren't projected on, so their neighbours' counts and shares take in part of that weight.", "The remaining notes are on the crystal's structure and ground state.", "In our tests on five chlorides and bromides, the gap in r²SCAN with a U was up to 1.5 eV too narrow. We have tested no fluoride, whose gap may be several eV too narrow.", "r²SCAN+U can choose the wrong magnetic order, or give one to a crystal that really has none."], "caution": "The crystal's structure or ground state is in some doubt; see the notes after the results.", "values": {"filled_shells": {"Cr 3d": {"electrons_per_atom": 3.8, "centre_eV": -2.77, "lower_mark_eV": -6.0, "upper_mark_eV": -0.4}, "O 2p": {"electrons_per_atom": 4.6, "centre_eV": -3.31, "lower_mark_eV": -5.4, "upper_mark_eV": -1.3}, "F 2p": {"electrons_per_atom": 5.6, "centre_eV": -4.26, "lower_mark_eV": -6.1, "upper_mark_eV": -2.6}}, "shares_within_0.3_eV_of_the_valence_band_top_percent": {"Cr 3d": 55, "O 2p": 24, "F 2p": 15, "the rest": 6}, "shares_within_0.3_eV_of_the_conduction_band_bottom_percent": {"O 2p": 54, "Cr 3d": 37, "F 2p": 5, "the rest": 5}, "shares_of_the_highest_filled_state_percent": {"Cr 3d": 52, "O 2p": 31, "F 2p": 12, "the rest": 5}, "shares_of_the_lowest_empty_state_percent": {"O 2p": 53, "Cr 3d": 37, "F 2p": 4, "the rest": 6}, "other_spins_edge_below_the_valence_band_top_eV": 2.03, "other_spins_edge_above_the_conduction_band_bottom_eV": 2.27, "top_and_bottom_have_opposite_spins": false}, "structure": {"cell": {"a": 4.929, "b": 5.218, "c": 16.343, "alpha": 84.72, "beta": 81.33, "gamma": 61.81}, "sites": [["Cr", "1a", 0, 0, 0], ["Cr", "1h", 0.5, 0.5, 0.5], ["Cr", "2i", 0.111, 0.141, 0.6284], ["Cr", "2i", 0.2406, 0.2727, 0.2548], ["Cr", "2i", 0.3796, 0.3675, 0.8734], ["O", "2i", 0.1948, 0.5659, 0.3132], ["F", "2i", 0.0585, 0.6838, 0.9369], ["F", "2i", 0.0919, 0.0988, 0.346], ["F", "2i", 0.0882, 0.72, 0.4698], ["F", "2i", 0.1655, 0.5229, 0.7776], ["F", "2i", 0.1566, 0.1504, 0.9039], ["F", "2i", 0.3036, 0.9488, 0.1895], ["F", "2i", 0.3452, 0.3453, 0.5958], ["F", "2i", 0.3424, 0.9675, 0.7196], ["F", "2i", 0.41, 0.7809, 0.0305], ["F", "2i", 0.4006, 0.41, 0.1566], ["F", "2i", 0.4361, 0.8169, 0.5633]], "relaxed_in": "r²SCAN+U (U = 1 eV on Cr)", "starting_structure": "a calculated one from the Alexandria database"}, "ground_state": {"method": "r²SCAN+U", "program": "our DFT code", "energy_above_hull_meV_per_atom": 28, "magnetic_order": "ferromagnetic", "kind_of_order_is_decided_in_this_method": false}, "notes_on_the_results": {"notes": ["The remaining notes are on the crystal's structure and ground state.", "The magnetic order is undecided, since the runs disagree on how the lowest states rank.", "The electrons with a U may settle in several states, and this is the lowest that a search found in this cell."]}, "run_times": {"this_property": ["Our DFT code, r²SCAN+U single point with density of states (32 atoms, 108 k-points, 624-point k-mesh for the density of states, spin-polarised): 8.3 min on 16 vCPUs (Intel Xeon)."]}}